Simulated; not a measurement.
{"material": "amorphous B₆₂Ca₂₁Si₁₇ oxynitride with 32% N", "nominal_atomic_percent": {"B": 27.24, "Ca": 9.23, "N": 17.94, "O": 38.12, "Si": 7.47}, "how_its_cells_were_made": "The learned potential PET-MAD-S 1.6 cooled 6 melts of about 99 atoms (starting temperature 2900 to 3600 K) at 79 to 100 K/ps, with its pressure corrected to DFT's, to 45% of their starting temperature, and then to 300 K in a few ps. VASP, in r²SCAN+rVV10 without spin, then relaxed each glass's atoms and volume at 0 K. Springs kept the hot anions from pairing. So fast a quench leaves more disorder than a real glass has, and the composition may really crystallise or unmix.", "caution": "Some of these results are doubtful; see the notes after them.", "cell": "Number 6 of 6. One cell's values scatter about the glass's.", "atoms_in_the_cell": {"B": 28, "Ca": 9, "N": 18, "O": 38, "Si": 7}, "structure": {"method": "A learned potential's quench, last relaxed in r²SCAN+rVV10 by our DFT code.", "cubic_cell_side_angstrom": 10.541, "positions_angstrom": {"B": [[4.35, 9.79, 9.2], [10.01, 2.01, 7.71], [7.64, 2.8, 1.93], [2.8, 7.6, 4.74], [1.61, 6.34, 9.25], [6.08, 0.44, 7.84], [6.03, 9.56, 5.98], [4.84, 4.16, 8.71], [8.46, 3.56, 5.01], [2.83, 8.25, 0.18], [6.05, 4.63, 2.08], [4.92, 7.5, 5.58], [1.71, 7.44, 2.38], [4.78, 9.42, 1.15], [8.04, 8.22, 9.23], [7.55, 8.55, 4.62], [6.17, 7.99, 2.59], [2.85, 1.65, 5.19], [7.86, 2.19, 6.89], [8.25, 0.86, 8.98], [3.81, 4.17, 1.71], [6.65, 4.94, 4.61], [6.62, 9.98, 10.18], [2.67, 9.66, 2.19], [3.88, 0.04, 6.89], [9.91, 2.97, 0.92], [0.34, 6.0, 7.15], [1.99, 10.14, 8.5]], "Ca": [[3.91, 4.68, 4.79], [5.41, 6.79, 10.09], [8.11, 10.47, 2.0], [9.11, 9.72, 6.72], [7.89, 6.18, 7.0], [1.9, 2.49, 2.33], [5.48, 1.9, 0.26], [9.72, 6.79, 3.92], [5.94, 1.38, 4.52]], "N": [[4.06, 6.99, 4.65], [5.64, 10.4, 9.09], [7.05, 9.84, 5.05], [2.29, 8.42, 1.52], [7.39, 1.06, 7.78], [5.67, 8.21, 6.39], [3.39, 10.07, 8.16], [0.97, 5.29, 10.0], [9.63, 0.88, 8.77], [9.32, 3.73, 10.25], [4.02, 9.03, 10.41], [5.29, 0.22, 6.63], [7.23, 4.12, 1.43], [0.65, 2.7, 8.47], [2.83, 0.38, 5.9], [7.24, 8.0, 3.31], [7.55, 2.62, 5.58], [7.14, 8.58, 10.12]], "O": [[6.72, 1.92, 2.42], [6.05, 5.27, 5.72], [9.19, 5.99, 0.97], [5.17, 8.04, 1.76], [9.82, 3.4, 4.79], [8.05, 4.82, 4.51], [10.33, 1.31, 6.42], [0.42, 9.61, 5.09], [5.95, 10.2, 0.95], [3.02, 4.49, 2.73], [9.87, 9.12, 2.71], [3.91, 10.16, 2.08], [1.76, 10.42, 2.91], [0.9, 6.42, 2.02], [5.24, 2.98, 8.84], [4.95, 5.02, 1.33], [7.3, 5.63, 9.59], [8.91, 2.88, 7.49], [7.7, 0.5, 10.21], [3.93, 2.36, 4.89], [4.43, 5.35, 8.61], [3.71, 2.98, 1.06], [1.82, 7.58, 3.74], [10.12, 1.02, 3.74], [8.89, 2.31, 1.7], [8.44, 7.87, 5.41], [0.08, 6.31, 5.9], [0.16, 3.95, 1.75], [1.62, 2.22, 4.73], [1.45, 6.44, 7.89], [1.06, 9.69, 7.59], [8.81, 7.97, 8.25], [2.47, 8.26, 5.89], [0.36, 1.9, 0.6], [2.41, 7.31, 9.83], [9.96, 5.18, 7.86], [5.88, 4.65, 3.46], [1.61, 0.23, 9.65]], "Si": [[0.02, 1.99, 4.99], [10.5, 4.17, 9.05], [0.47, 1.4, 9.61], [8.17, 4.91, 0.17], [1.7, 9.64, 6.08], [0.19, 5.4, 0.98], [0.26, 10.08, 3.52]]}}, "density": {"method": "The volume that VASP's r²SCAN+rVV10 gave after the learned potential's quench.", "known_error": "It was 4% from the measured density (root mean square) in 45 oxide glasses and dense films.", "g_per_cm3": 2.44}, "thermal_conductivity": {"method": "Calculated by the harmonic theory of Allen and Feldman, in r²SCAN+rVV10 without spin, by our plane-wave PAW DFT code. That relaxed the cell's atoms again at its volume, to 0.003 eV/Å, and found its force constants by perturbation theory, at 500 eV and Γ. They were interpolated to 4×4×4 wavevectors, with the long-ranged forces of the Born charges. A mode's diffusivity sums its couplings to the others by the heat flux, and we gave that sum's delta function a Gaussian's standard deviation of 1.8 meV, which is four spacings of the lower half of the modes. The modes have Bose–Einstein statistics, and the structure is frozen at every temperature. Anharmonicity, the long free paths of sound waves, any electrons' heat and a film's interfaces are left out.", "known_error": "It usually reads low, and it failed its check on films. For about 55 bulk oxide glasses at room temperature, it gave a median 0.8 of the measured value, and 0.65 to 1.1 for eight in ten. About a quarter of those were measured as diffusivities, which we multiplied by our own heat capacities. For 19 oxide and nitride films the median was 0.8 too, but that range was 0.5 to 1.6, and it predicted the changes between one laboratory's films no better than assuming none. In–Zn and In–Ga–Zn oxides read 0.45 to 0.75, and no oxide of Hf or Zr could be checked. Other temperatures are nearly unchecked, and the cold values can be much lower still, as Si₃N₄'s was at 100 K.", "cautions": ["Some of these results are doubtful; see the notes after them."], "at_300_k_w_per_m_k": 0.698, "along_x_y_and_z_at_300_k_w_per_m_k": [0.815, 0.563, 0.715], "by_temperature_w_per_m_k": {"100 K": 0.355, "150 K": 0.479, "200 K": 0.57, "250 K": 0.64, "300 K": 0.698, "400 K": 0.784, "500 K": 0.843, "600 K": 0.885}, "notes_on_the_results": {"cautions": ["In this cell, some interpolated modes away from Γ are imaginary, and are left out."]}}, "dielectric_response": {"method": "Perturbation theory in r²SCAN+rVV10 by our DFT code, on a shifted 2×2×2 mesh, with the ions' part from the harmonic modes at Γ. One soft mode can dominate that part in a cell.", "known_error": "These weren't themselves checked against measurements. In 356 oxide cells both constants were a median 2% above those of a method in VASP, whose static constant erred by about 25% against measured oxides. That one was 1.6 to 1.8 times too high for five of nine films with much La or Zr, and only 0.4 to 0.6 of the four highest measured constants, those of Nb₂O₅, SrTa₂O₆, LaLuO₃ and a bismuth borate.", "electronic_dielectric_constant": 2.85, "static_dielectric_constant": 8.02, "mean_born_charges_e": {"B": 2.03, "Ca": 2.42, "N": -1.97, "O": -1.72, "Si": 3.14}}, "notes_on_the_results": {"caution": ["In this cell, as last relaxed in r²SCAN+rVV10 by our DFT code, boron has only two neighbours within 2 Å at 4 of 28 sites. The learned potential's fast quench often leaves such atoms, which a real glass needn't have. In r²SCAN+rVV10, cells with them typically have a harmonic mode at 1,800 to 2,100 cm⁻¹, which cells without them lack."]}, "run_times": ["r²SCAN+rVV10 relaxation, perturbation theory with a field and Allen–Feldman sums in our DFT code (100 atoms): 352 s on 16 vCPUs (AMD EPYC)."]}